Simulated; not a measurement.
{"material": "amorphous Al₀.₆Ca₀.₄O₁.₃ on GaN", "family": "amorphous insulators on GaN and silicon carbide", "design": {"channel": "GaN", "host": "Al", "guest": "Ca", "share": 0.4, "nitrogen": 0}, "what": "one periodic stack of amorphous Al₀.₆Ca₀.₄O₁.₃ and GaN(0001), with two interfaces", "formula": "Al32Ca21Ga120H18N120O78", "method": "Quenched from the melt with the learned potential PET-MAD, and partly relaxed in r²SCAN with the channel's inner planes held. The barriers use this stack's line-up, HSE06 edges for the channel, and dielectric-dependent PBE0 edges for the vibrating glass. The channel is two mirrored halves, whose backs are capped with hydrogen and face each other across a gap.", "check_against_measurements": {"summary": "Barriers for holes were compared with 18 photoemission values from three groups, mostly of simple oxides on GaN. A change of insulator within one group's values was 0.63 eV off, against 1.03 eV for predicting no change, but among the metal oxides alone it was hardly better than predicting no change. Barriers for electrons failed the same check (1.6 eV off, no better than no change), and oxynitrides, the interface's own dipole and the other properties are unchecked.", "properties": {"barrier for holes": {"bar": "missed, with an error in a change of 0.63 eV, where 0.5 was allowed and predicting no change gives 1.03", "least_change_taken_as_resolved": "0.65 eV"}}, "failed": {"barrier for electrons": "an error in a change of 1.63 eV, against a bar of 0.50 and 1.60 for predicting no change"}}, "known_limit": "Against 12 measured cases on GaN and SiC, ten of this method's conduction edges were within about 0.8 eV, as often high as low. MgO's was about 3 eV too low, and that of an oxide of Al and Ti 1.5 eV too high. So a change in the barrier for electrons between insulators was no better than predicting none.", "caveats": ["By our own rule, a cell is partly crystallised if its cations' strongest Bragg peak is over half a perfect crystal's. Glassy ones have 0.15 to 0.4 of it, and some lie between.", "The hybrid's gaps of these glasses can miss those of real films by about 2 eV either way. Silica's is 9.9 eV against a measured 8.9 (Afanas'ev and Stesmans, 2000), and MgO's barriers on GaN are 2.3 eV for holes and 0.1 for electrons, against a measured 1.2 and 2.8 (Supardan and colleagues, 2019)."], "against_photoemission": "This very pair wasn't compared. In the check's Al₂O₃ on GaN, the insulator's conduction edge over the channel's valence edge is 0.13 eV above the median of 3 series of measurements (whose values span 0.8 eV), and the barrier for holes is within 0.1 eV of the median of 2 series of measurements (whose values span 0.8 eV). In the check's Al₀.₆₄Ti₀.₃₆O₁.₆₈ on GaN, the insulator's conduction edge over the channel's valence edge is 1.55 eV above one group's measured value, and the barrier for holes is 0.66 eV above one group's measured value. This design may miss by another amount.", "quench_ps": 13.8, "partly_crystallised": false, "strongest_bragg_peak_of_the_cations": 0.165, "barriers_ev": {"electrons": 3.388, "holes": -0.026}, "r2scan_gap_at_one_k_point_ev": 0.937, "largest_force_left_ev_angstrom": 0.09, "structure_from_learned_potential": {"lattice_angstrom": [[9.567, 5.524, 0.0], [-9.567, 5.524, 0.0], [0.0, 0.0, 47.938]], "sites_fractional": [["Ga", 0.9961, 0.4988, 0.5844], ["Ga", 0.1665, 0.8301, 0.5856], ["Ga", 0.9979, 0.0011, 0.5857], ["Ga", 0.1695, 0.3324, 0.5845], ["Ga", 0.3274, 0.6592, 0.5857], ["Ga", 0.3284, 0.1633, 0.584], ["Ga", 0.5024, 0.5061, 0.5837], ["Ga", 0.6632, 0.8293, 0.5792], ["Ga", 0.4991, 0.0038, 0.5842], ["Ga", 0.667, 0.3314, 0.5854], ["Ga", 0.8304, 0.664, 0.5846], ["Ga", 0.8285, 0.1618, 0.5869], ["N", 0.1649, 0.6645, 0.5717], ["N", 0.3299, 0.9969, 0.5712], ["N", 0.1645, 0.1654, 0.5707], ["N", 0.331, 0.4991, 0.5704], ["N", 0.4949, 0.831, 0.5737], ["N", 0.499, 0.3333, 0.5735], ["N", 0.6695, 0.6685, 0.5694], ["N", 0.8297, 0.9976, 0.5716], ["N", 0.6661, 0.1663, 0.5711], ["N", 0.8305, 0.4968, 0.5709], ["N", 0.0003, 0.8333, 0.5734], ["N", 0.9983, 0.3301, 0.5738], ["Ga", 0.1663, 0.6665, 0.531], ["Ga", 0.3323, 0.9994, 0.5308], ["Ga", 0.1665, 0.1667, 0.5306], ["Ga", 0.3326, 0.4997, 0.5305], ["Ga", 0.4978, 0.8328, 0.5308], ["Ga", 0.5003, 0.3332, 0.5315], ["Ga", 0.6674, 0.666, 0.5294], ["Ga", 0.8346, 0.0014, 0.5306], ["Ga", 0.6673, 0.1673, 0.5309], ["Ga", 0.8328, 0.4993, 0.5307], ["Ga", 0.0004, 0.8336, 0.5317], ["Ga", 0.9998, 0.3328, 0.5318], ["N", 0.0, 0.5, 0.5178], ["N", 0.1667, 0.8333, 0.5178], ["N", 0.0, 0.0, 0.5178], ["N", 0.1667, 0.3333, 0.5178], ["N", 0.3333, 0.6667, 0.5178], ["N", 0.3333, 0.1667, 0.5178], ["N", 0.5, 0.5, 0.5178], ["N", 0.6667, 0.8333, 0.5178], ["N", 0.5, 0.0, 0.5178], ["N", 0.6667, 0.3333, 0.5178], ["N", 0.8333, 0.6667, 0.5178], ["N", 0.8333, 0.1667, 0.5178], ["Ga", 0.0, 0.5, 0.4769], ["Ga", 0.1667, 0.8333, 0.4769], ["Ga", 0.0, 0.0, 0.4769], ["Ga", 0.1667, 0.3333, 0.4769], ["Ga", 0.3333, 0.6667, 0.4769], ["Ga", 0.3333, 0.1667, 0.4769], ["Ga", 0.5, 0.5, 0.4769], ["Ga", 0.6667, 0.8333, 0.4769], ["Ga", 0.5, 0.0, 0.4769], ["Ga", 0.6667, 0.3333, 0.4769], ["Ga", 0.8333, 0.6667, 0.4769], ["Ga", 0.8333, 0.1667, 0.4769], ["N", 0.1667, 0.6667, 0.4636], ["N", 0.3333, 1.0, 0.4636], ["N", 0.1667, 0.1667, 0.4636], ["N", 0.3333, 0.5, 0.4636], ["N", 0.5, 0.8333, 0.4636], ["N", 0.5, 0.3333, 0.4636], ["N", 0.6667, 0.6667, 0.4636], ["N", 0.8333, 1.0, 0.4636], ["N", 0.6667, 0.1667, 0.4636], ["N", 0.8333, 0.5, 0.4636], ["N", 0.0, 0.8333, 0.4636], ["N", 1.0, 0.3333, 0.4636], ["Ga", 0.1667, 0.6667, 0.4228], ["Ga", 0.3333, 1.0, 0.4228], ["Ga", 0.1667, 0.1667, 0.4228], ["Ga", 0.3333, 0.5, 0.4228], ["Ga", 0.5, 0.8333, 0.4228], ["Ga", 0.5, 0.3333, 0.4228], ["Ga", 0.6667, 0.6667, 0.4228], ["Ga", 0.8333, 1.0, 0.4228], ["Ga", 0.6667, 0.1667, 0.4228], ["Ga", 0.8333, 0.5, 0.4228], ["Ga", 0.0, 0.8333, 0.4228], ["Ga", 1.0, 0.3333, 0.4228], ["N", 0.0, 0.5, 0.4094], ["N", 0.1667, 0.8333, 0.4094], ["N", 0.0, 0.0, 0.4094], ["N", 0.1667, 0.3333, 0.4094], ["N", 0.3333, 0.6667, 0.4094], ["N", 0.3333, 0.1667, 0.4094], ["N", 0.5, 0.5, 0.4094], ["N", 0.6667, 0.8333, 0.4094], ["N", 0.5, 0.0, 0.4094], ["N", 0.6667, 0.3333, 0.4094], ["N", 0.8333, 0.6667, 0.4094], ["N", 0.8333, 0.1667, 0.4094], ["Ga", 0.0, 0.5, 0.3686], ["Ga", 0.1667, 0.8333, 0.3686], ["Ga", 0.0, 0.0, 0.3686], ["Ga", 0.1667, 0.3333, 0.3686], ["Ga", 0.3333, 0.6667, 0.3686], ["Ga", 0.3333, 0.1667, 0.3686], ["Ga", 0.5, 0.5, 0.3686], ["Ga", 0.6667, 0.8333, 0.3686], ["Ga", 0.5, 0.0, 0.3686], ["Ga", 0.6667, 0.3333, 0.3686], ["Ga", 0.8333, 0.6667, 0.3686], ["Ga", 0.8333, 0.1667, 0.3686], ["N", 0.1667, 0.6667, 0.3552], ["N", 0.3333, 1.0, 0.3552], ["N", 0.1667, 0.1667, 0.3552], ["N", 0.3333, 0.5, 0.3552], ["N", 0.5, 0.8333, 0.3552], ["N", 0.5, 0.3333, 0.3552], ["N", 0.6667, 0.6667, 0.3552], ["N", 0.8333, 1.0, 0.3552], ["N", 0.6667, 0.1667, 0.3552], ["N", 0.8333, 0.5, 0.3552], ["N", 0.0, 0.8333, 0.3552], ["N", 1.0, 0.3333, 0.3552], ["H", 0.3333, 1.0, 0.3339], ["H", 0.1667, 0.1667, 0.3339], ["H", 0.3333, 0.5, 0.3339], ["H", 0.5, 0.8333, 0.3339], ["H", 0.6667, 0.6667, 0.3339], ["H", 0.6667, 0.1667, 0.3339], ["H", 0.8333, 0.5, 0.3339], ["H", 0.0, 0.8333, 0.3339], ["H", 1.0, 0.3333, 0.3339], ["Ga", 0.9996, 0.5051, 0.998], ["Ga", 0.1654, 0.8341, 0.0002], ["Ga", 0.0031, 0.9979, 0.0005], ["Ga", 0.1634, 0.3358, 0.9991], ["Ga", 0.3323, 0.671, 0.9985], ["Ga", 0.3336, 0.1708, 0.0072], ["Ga", 0.4954, 0.5021, 0.9973], ["Ga", 0.6682, 0.8349, 0.007], ["Ga", 0.5036, 0.0059, 0.9985], ["Ga", 0.6681, 0.3322, 0.9998], ["Ga", 0.8322, 0.6653, 0.9993], ["Ga", 0.8367, 0.1695, 1.0], ["N", 0.1674, 0.6697, 0.0134], ["N", 0.3342, 0.0019, 0.0129], ["N", 0.1665, 0.1702, 0.0143], ["N", 0.331, 0.5034, 0.0123], ["N", 0.5009, 0.8378, 0.0128], ["N", 0.5014, 0.3382, 0.0133], ["N", 0.6649, 0.6654, 0.013], ["N", 0.8366, 0.0003, 0.0142], ["N", 0.6676, 0.1651, 0.0134], ["N", 0.8314, 0.4992, 0.0134], ["N", 0.9996, 0.8318, 0.0137], ["N", 0.0, 0.3395, 0.0133], ["Ga", 0.1661, 0.6659, 0.0538], ["Ga", 0.3333, 0.9984, 0.0547], ["Ga", 0.1653, 0.1677, 0.0551], ["Ga", 0.3329, 0.5004, 0.0533], ["Ga", 0.4982, 0.8336, 0.0545], ["Ga", 0.5024, 0.3361, 0.0546], ["Ga", 0.6667, 0.6646, 0.0545], ["Ga", 0.8351, 0.0018, 0.0551], ["Ga", 0.6671, 0.1665, 0.0539], ["Ga", 0.8341, 0.4998, 0.0538], ["Ga", 0.9998, 0.8327, 0.0542], ["Ga", 0.0003, 0.3352, 0.0537], ["N", 0.0, 0.5, 0.0675], ["N", 0.1667, 0.8333, 0.0675], ["N", 0.0, 0.0, 0.0675], ["N", 0.1667, 0.3333, 0.0675], ["N", 0.3333, 0.6667, 0.0675], ["N", 0.3333, 0.1667, 0.0675], ["N", 0.5, 0.5, 0.0675], ["N", 0.6667, 0.8333, 0.0675], ["N", 0.5, 0.0, 0.0675], ["N", 0.6667, 0.3333, 0.0675], ["N", 0.8333, 0.6667, 0.0675], ["N", 0.8333, 0.1667, 0.0675], ["Ga", 0.0, 0.5, 0.1084], ["Ga", 0.1667, 0.8333, 0.1084], ["Ga", 0.0, 0.0, 0.1084], ["Ga", 0.1667, 0.3333, 0.1084], ["Ga", 0.3333, 0.6667, 0.1084], ["Ga", 0.3333, 0.1667, 0.1084], ["Ga", 0.5, 0.5, 0.1084], ["Ga", 0.6667, 0.8333, 0.1084], ["Ga", 0.5, 0.0, 0.1084], ["Ga", 0.6667, 0.3333, 0.1084], ["Ga", 0.8333, 0.6667, 0.1084], ["Ga", 0.8333, 0.1667, 0.1084], ["N", 0.1667, 0.6667, 0.1217], ["N", 0.3333, 1.0, 0.1217], ["N", 0.1667, 0.1667, 0.1217], ["N", 0.3333, 0.5, 0.1217], ["N", 0.5, 0.8333, 0.1217], ["N", 0.5, 0.3333, 0.1217], ["N", 0.6667, 0.6667, 0.1217], ["N", 0.8333, 1.0, 0.1217], ["N", 0.6667, 0.1667, 0.1217], ["N", 0.8333, 0.5, 0.1217], ["N", 0.0, 0.8333, 0.1217], ["N", 1.0, 0.3333, 0.1217], ["Ga", 0.1667, 0.6667, 0.1625], ["Ga", 0.3333, 1.0, 0.1625], ["Ga", 0.1667, 0.1667, 0.1625], ["Ga", 0.3333, 0.5, 0.1625], ["Ga", 0.5, 0.8333, 0.1625], ["Ga", 0.5, 0.3333, 0.1625], ["Ga", 0.6667, 0.6667, 0.1625], ["Ga", 0.8333, 1.0, 0.1625], ["Ga", 0.6667, 0.1667, 0.1625], ["Ga", 0.8333, 0.5, 0.1625], ["Ga", 0.0, 0.8333, 0.1625], ["Ga", 1.0, 0.3333, 0.1625], ["N", 0.0, 0.5, 0.1759], ["N", 0.1667, 0.8333, 0.1759], ["N", 0.0, 0.0, 0.1759], ["N", 0.1667, 0.3333, 0.1759], ["N", 0.3333, 0.6667, 0.1759], ["N", 0.3333, 0.1667, 0.1759], ["N", 0.5, 0.5, 0.1759], ["N", 0.6667, 0.8333, 0.1759], ["N", 0.5, 0.0, 0.1759], ["N", 0.6667, 0.3333, 0.1759], ["N", 0.8333, 0.6667, 0.1759], ["N", 0.8333, 0.1667, 0.1759], ["Ga", 0.0, 0.5, 0.2167], ["Ga", 0.1667, 0.8333, 0.2167], ["Ga", 0.0, 0.0, 0.2167], ["Ga", 0.1667, 0.3333, 0.2167], ["Ga", 0.3333, 0.6667, 0.2167], ["Ga", 0.3333, 0.1667, 0.2167], ["Ga", 0.5, 0.5, 0.2167], ["Ga", 0.6667, 0.8333, 0.2167], ["Ga", 0.5, 0.0, 0.2167], ["Ga", 0.6667, 0.3333, 0.2167], ["Ga", 0.8333, 0.6667, 0.2167], ["Ga", 0.8333, 0.1667, 0.2167], ["N", 0.1667, 0.6667, 0.2301], ["N", 0.3333, 1.0, 0.2301], ["N", 0.1667, 0.1667, 0.2301], ["N", 0.3333, 0.5, 0.2301], ["N", 0.5, 0.8333, 0.2301], ["N", 0.5, 0.3333, 0.2301], ["N", 0.6667, 0.6667, 0.2301], ["N", 0.8333, 1.0, 0.2301], ["N", 0.6667, 0.1667, 0.2301], ["N", 0.8333, 0.5, 0.2301], ["N", 0.0, 0.8333, 0.2301], ["N", 1.0, 0.3333, 0.2301], ["H", 0.3333, 1.0, 0.2513], ["H", 0.1667, 0.1667, 0.2513], ["H", 0.3333, 0.5, 0.2513], ["H", 0.5, 0.8333, 0.2513], ["H", 0.6667, 0.6667, 0.2513], ["H", 0.6667, 0.1667, 0.2513], ["H", 0.8333, 0.5, 0.2513], ["H", 0.0, 0.8333, 0.2513], ["H", 1.0, 0.3333, 0.2513], ["O", 0.1145, 0.4299, 0.7151], ["O", 0.7733, 0.0391, 0.7072], ["O", 0.1213, 0.6055, 0.6742], ["O", 0.8923, 0.4191, 0.8171], ["Al", 0.9419, 0.5964, 0.8183], ["O", 0.796, 0.5277, 0.6707], ["O", 0.1568, 0.433, 0.9037], ["O", 0.5746, 0.3679, 0.7632], ["O", 0.2468, 0.1665, 0.8965], ["O", 0.3415, 0.0235, 0.8633], ["O", 0.716, 0.5399, 0.8941], ["Ca", 0.4429, 0.1101, 0.7594], ["Al", 0.8185, 0.2368, 0.8227], ["O", 0.978, 0.1129, 0.9148], ["Al", 0.4814, 0.8273, 0.7387], ["O", 0.7874, 0.1344, 0.6237], ["Al", 0.5917, 0.1675, 0.9385], ["Ca", 0.4383, 0.1642, 0.8228], ["O", 0.5938, 0.7731, 0.7231], ["Al", 0.001, 0.1492, 0.95], ["O", 0.4675, 0.8768, 0.7031], ["Al", 0.8242, 0.5008, 0.6369], ["Ca", 0.6522, 0.6375, 0.6579], ["O", 0.8517, 0.2546, 0.7408], ["Al", 0.0002, 0.686, 0.9469], ["O", 0.3312, 0.2482, 0.7233], ["O", 0.8296, 0.2096, 0.858], ["O", 0.2813, 0.6166, 0.6242], ["O", 0.006, 0.5375, 0.96], ["O", 0.4761, 0.4708, 0.8146], ["O", 0.7923, 0.625, 0.621], ["O", 0.3386, 0.027, 0.6724], ["O", 0.0036, 0.0472, 0.6219], ["O", 0.65, 0.1714, 0.8051], ["O", 0.73, 0.1907, 0.9179], ["O", 0.9121, 0.6579, 0.8511], ["O", 0.6903, 0.8496, 0.6635], ["Al", 0.8946, 0.618, 0.8879], ["Ca", 0.0723, 0.8948, 0.8375], ["Ca", 0.1206, 0.2429, 0.8777], ["Ca", 0.1184, 0.5238, 0.8671], ["Al", 0.8767, 0.6328, 0.7007], ["O", 0.0297, 0.0175, 0.9633], ["O", 0.5809, 0.9626, 0.7621], ["Al", 0.2629, 0.2556, 0.7558], ["O", 0.8839, 0.8656, 0.8097], ["O", 0.1108, 0.7288, 0.81], ["O", 0.5915, 0.1841, 0.7185], ["O", 0.2214, 0.3383, 0.6224], ["Al", 0.3723, 0.8884, 0.8764], ["Ca", 0.1027, 0.9838, 0.9205], ["O", 0.3176, 0.8541, 0.911], ["O", 0.8825, 0.1348, 0.8051], ["O", 0.9328, 0.5328, 0.7199], ["O", 0.1434, 0.3164, 0.9611], ["Ca", 0.7111, 0.3051, 0.8807], ["Al", 0.8617, 0.9904, 0.829], ["Al", 0.2746, 0.5576, 0.7719], ["Al", 0.3766, 0.5422, 0.8299], ["Al", 0.1646, 0.1658, 0.6368], ["Al", 0.3301, 0.9989, 0.6376], ["Al", 0.6293, 0.888, 0.6931], ["O", 0.8752, 0.3012, 0.6807], ["O", 0.4998, 0.6514, 0.8543], ["O", 0.4808, 0.0063, 0.9594], ["Al", 0.0339, 0.3341, 0.7452], ["O", 0.8433, 0.6631, 0.9616], ["O", 0.9286, 0.4822, 0.8923], ["O", 0.4933, 0.0427, 0.6218], ["O", 0.3954, 0.9378, 0.8043], ["Al", 0.7008, 0.717, 0.7366], ["O", 0.5075, 0.5761, 0.6178], ["O", 0.0447, 0.0829, 0.8406], ["O", 0.7764, 0.8985, 0.8606], ["O", 0.3486, 0.4434, 0.7644], ["O", 0.6404, 0.9028, 0.8179], ["Al", 0.7527, 0.19, 0.7067], ["Al", 0.8174, 0.7467, 0.7833], ["Al", 0.2804, 0.7662, 0.8169], ["O", 0.6508, 0.3078, 0.9626], ["O", 0.8406, 0.6054, 0.7909], ["Al", 0.5147, 0.4725, 0.7795], ["O", 0.097, 0.4396, 0.7743], ["Ca", 0.5648, 0.3724, 0.7157], ["O", 0.2873, 0.1208, 0.6222], ["Ca", 0.8042, 0.4051, 0.7688], ["O", 0.1686, 0.8305, 0.9607], ["O", 0.2933, 0.1768, 0.7845], ["Al", 0.5724, 0.9868, 0.7986], ["O", 0.2062, 0.8251, 0.6249], ["O", 0.0837, 0.2051, 0.7511], ["O", 0.6365, 0.6463, 0.7702], ["O", 0.41, 0.5004, 0.6691], ["O", 0.3211, 0.9702, 0.7258], ["O", 0.7123, 0.6088, 0.7122], ["Ca", 0.1674, 0.0207, 0.7031], ["Ca", 0.2466, 0.3576, 0.6967], ["Ca", 0.8296, 0.0384, 0.7563], ["O", 0.5171, 0.3017, 0.8594], ["Al", 0.599, 0.833, 0.8521], ["O", 0.334, 0.6413, 0.8049], ["Al", 0.4581, 0.0334, 0.6982], ["O", 0.8576, 0.8448, 0.7515], ["O", 0.0199, 0.7972, 0.6991], ["Al", 0.3516, 0.5078, 0.6365], ["Ca", 0.9549, 0.3644, 0.9277], ["O", 0.4883, 0.5064, 0.9601], ["O", 0.3416, 0.7044, 0.9608], ["Ca", 0.1226, 0.2471, 0.8072], ["O", 0.5055, 0.2129, 0.9139], ["Al", 0.6583, 0.1594, 0.6394], ["Al", 0.9996, 0.4596, 0.6948], ["Ca", 0.8797, 0.0743, 0.6612], ["Ca", 0.7704, 0.0468, 0.8927], ["O", 0.9984, 0.746, 0.9129], ["Al", 0.3987, 0.18, 0.8845], ["O", 0.1251, 0.1602, 0.6716], ["O", 0.5459, 0.9256, 0.8738], ["Ca", 0.6426, 0.4772, 0.9368], ["O", 0.858, 0.1572, 0.9634], ["O", 0.6963, 0.3286, 0.6245], ["O", 0.6177, 0.0973, 0.6731], ["O", 0.9907, 0.5347, 0.6227], ["O", 0.2134, 0.4104, 0.8409], ["O", 0.3206, 0.6933, 0.7485], ["Al", 0.153, 0.6515, 0.6397], ["Ca", 0.1792, 0.7371, 0.718], ["Al", 0.3311, 0.8448, 0.9458], ["Ca", 0.6317, 0.5444, 0.8527], ["Ca", 0.3092, 0.5062, 0.9365], ["O", 0.2774, 0.7473, 0.8533]]}, "structure_after_r2scan": {"lattice_angstrom": [[9.567, 5.524, 0.0], [-9.567, 5.524, 0.0], [0.0, 0.0, 47.938]], "sites_fractional": [["Ga", 0.9967, 0.499, 0.5848], ["Ga", 0.1674, 0.83, 0.5861], ["Ga", 0.9986, 0.0015, 0.5862], ["Ga", 0.1703, 0.3322, 0.5849], ["Ga", 0.3278, 0.6588, 0.586], ["Ga", 0.3288, 0.163, 0.5846], ["Ga", 0.5028, 0.5063, 0.5844], ["Ga", 0.6635, 0.8283, 0.5806], ["Ga", 0.5, 0.0038, 0.5846], ["Ga", 0.6678, 0.3309, 0.5859], ["Ga", 0.8304, 0.6631, 0.5851], ["Ga", 0.829, 0.1611, 0.5874], ["N", 0.1655, 0.6647, 0.5717], ["N", 0.3306, 0.9971, 0.5714], ["N", 0.1657, 0.1656, 0.5708], ["N", 0.3315, 0.4991, 0.5705], ["N", 0.4955, 0.8308, 0.5738], ["N", 0.4996, 0.3333, 0.5738], ["N", 0.6696, 0.6681, 0.5697], ["N", 0.8298, 0.9969, 0.5719], ["N", 0.6667, 0.1661, 0.5712], ["N", 0.831, 0.4963, 0.5709], ["N", 0.0009, 0.8331, 0.5737], ["N", 0.9989, 0.3301, 0.574], ["Ga", 0.1664, 0.6666, 0.5313], ["Ga", 0.3324, 0.9994, 0.531], ["Ga", 0.1667, 0.1668, 0.5309], ["Ga", 0.3326, 0.4997, 0.5308], ["Ga", 0.4981, 0.8328, 0.5312], ["Ga", 0.5003, 0.3332, 0.5319], ["Ga", 0.6675, 0.6662, 0.5299], ["Ga", 0.8342, 0.001, 0.531], ["Ga", 0.6674, 0.1674, 0.5312], ["Ga", 0.8328, 0.4992, 0.531], ["Ga", 0.0005, 0.8336, 0.5321], ["Ga", 0.9999, 0.3328, 0.5321], ["N", 0.0, 0.5, 0.5178], ["N", 0.1667, 0.8333, 0.5178], ["N", 0.0, 0.0, 0.5178], ["N", 0.1667, 0.3333, 0.5178], ["N", 0.3333, 0.6667, 0.5178], ["N", 0.3333, 0.1667, 0.5178], ["N", 0.5, 0.5, 0.5178], ["N", 0.6667, 0.8333, 0.5178], ["N", 0.5, 0.0, 0.5178], ["N", 0.6667, 0.3333, 0.5178], ["N", 0.8333, 0.6667, 0.5178], ["N", 0.8333, 0.1667, 0.5178], ["Ga", 0.0, 0.5, 0.4769], ["Ga", 0.1667, 0.8333, 0.4769], ["Ga", 0.0, 0.0, 0.4769], ["Ga", 0.1667, 0.3333, 0.4769], ["Ga", 0.3333, 0.6667, 0.4769], ["Ga", 0.3333, 0.1667, 0.4769], ["Ga", 0.5, 0.5, 0.4769], ["Ga", 0.6667, 0.8333, 0.4769], ["Ga", 0.5, 0.0, 0.4769], ["Ga", 0.6667, 0.3333, 0.4769], ["Ga", 0.8333, 0.6667, 0.4769], ["Ga", 0.8333, 0.1667, 0.4769], ["N", 0.1667, 0.6667, 0.4636], ["N", 0.3333, 1.0, 0.4636], ["N", 0.1667, 0.1667, 0.4636], ["N", 0.3333, 0.5, 0.4636], ["N", 0.5, 0.8333, 0.4636], ["N", 0.5, 0.3333, 0.4636], ["N", 0.6667, 0.6667, 0.4636], ["N", 0.8333, 1.0, 0.4636], ["N", 0.6667, 0.1667, 0.4636], ["N", 0.8333, 0.5, 0.4636], ["N", 0.0, 0.8333, 0.4636], ["N", 1.0, 0.3333, 0.4636], ["Ga", 0.1667, 0.6667, 0.4228], ["Ga", 0.3333, 1.0, 0.4228], ["Ga", 0.1667, 0.1667, 0.4228], ["Ga", 0.3333, 0.5, 0.4228], ["Ga", 0.5, 0.8333, 0.4228], ["Ga", 0.5, 0.3333, 0.4228], ["Ga", 0.6667, 0.6667, 0.4228], ["Ga", 0.8333, 1.0, 0.4228], ["Ga", 0.6667, 0.1667, 0.4228], ["Ga", 0.8333, 0.5, 0.4228], ["Ga", 0.0, 0.8333, 0.4228], ["Ga", 1.0, 0.3333, 0.4228], ["N", 0.0, 0.5, 0.4094], ["N", 0.1667, 0.8333, 0.4094], ["N", 0.0, 0.0, 0.4094], ["N", 0.1667, 0.3333, 0.4094], ["N", 0.3333, 0.6667, 0.4094], ["N", 0.3333, 0.1667, 0.4094], ["N", 0.5, 0.5, 0.4094], ["N", 0.6667, 0.8333, 0.4094], ["N", 0.5, 0.0, 0.4094], ["N", 0.6667, 0.3333, 0.4094], ["N", 0.8333, 0.6667, 0.4094], ["N", 0.8333, 0.1667, 0.4094], ["Ga", 0.0, 0.5, 0.3686], ["Ga", 0.1667, 0.8333, 0.3686], ["Ga", 0.0, 0.0, 0.3686], ["Ga", 0.1667, 0.3333, 0.3686], ["Ga", 0.3333, 0.6667, 0.3686], ["Ga", 0.3333, 0.1667, 0.3686], ["Ga", 0.5, 0.5, 0.3686], ["Ga", 0.6667, 0.8333, 0.3686], ["Ga", 0.5, 0.0, 0.3686], ["Ga", 0.6667, 0.3333, 0.3686], ["Ga", 0.8333, 0.6667, 0.3686], ["Ga", 0.8333, 0.1667, 0.3686], ["N", 0.1667, 0.6667, 0.3552], ["N", 0.3333, 1.0, 0.3552], ["N", 0.1667, 0.1667, 0.3552], ["N", 0.3333, 0.5, 0.3552], ["N", 0.5, 0.8333, 0.3552], ["N", 0.5, 0.3333, 0.3552], ["N", 0.6667, 0.6667, 0.3552], ["N", 0.8333, 1.0, 0.3552], ["N", 0.6667, 0.1667, 0.3552], ["N", 0.8333, 0.5, 0.3552], ["N", 0.0, 0.8333, 0.3552], ["N", 1.0, 0.3333, 0.3552], ["H", 0.3333, 1.0, 0.3339], ["H", 0.1667, 0.1667, 0.3339], ["H", 0.3333, 0.5, 0.3339], ["H", 0.5, 0.8333, 0.3339], ["H", 0.6667, 0.6667, 0.3339], ["H", 0.6667, 0.1667, 0.3339], ["H", 0.8333, 0.5, 0.3339], ["H", 0.0, 0.8333, 0.3339], ["H", 1.0, 0.3333, 0.3339], ["Ga", 0.0009, 0.505, 0.998], ["Ga", 0.1667, 0.8336, 0.0001], ["Ga", 0.0053, 0.9978, 0.0003], ["Ga", 0.1646, 0.3359, 0.9987], ["Ga", 0.3336, 0.6708, 0.9981], ["Ga", 0.3341, 0.1706, 0.0064], ["Ga", 0.4968, 0.5011, 0.9971], ["Ga", 0.6694, 0.835, 0.0065], ["Ga", 0.5049, 0.0063, 0.9985], ["Ga", 0.6699, 0.332, 0.9999], ["Ga", 0.8338, 0.6649, 0.9992], ["Ga", 0.8386, 0.1684, 0.9999], ["N", 0.1692, 0.6696, 0.0135], ["N", 0.3353, 0.002, 0.013], ["N", 0.1678, 0.1708, 0.0144], ["N", 0.3324, 0.5036, 0.0122], ["N", 0.5022, 0.838, 0.0128], ["N", 0.5025, 0.3372, 0.0133], ["N", 0.6663, 0.6655, 0.0129], ["N", 0.8384, 0.9992, 0.0143], ["N", 0.6695, 0.1646, 0.0135], ["N", 0.833, 0.4992, 0.0136], ["N", 0.0012, 0.8315, 0.0138], ["N", 0.0013, 0.3395, 0.0133], ["Ga", 0.1663, 0.6658, 0.0536], ["Ga", 0.3333, 0.9986, 0.0544], ["Ga", 0.1656, 0.1679, 0.0548], ["Ga", 0.3328, 0.5004, 0.0529], ["Ga", 0.4983, 0.8335, 0.0542], ["Ga", 0.5022, 0.3358, 0.0542], ["Ga", 0.6669, 0.6646, 0.0541], ["Ga", 0.8353, 0.0016, 0.0548], ["Ga", 0.6673, 0.1664, 0.0538], ["Ga", 0.8342, 0.4998, 0.0536], ["Ga", 0.9999, 0.8326, 0.054], ["Ga", 0.0006, 0.3354, 0.0535], ["N", 0.0, 0.5, 0.0675], ["N", 0.1667, 0.8333, 0.0675], ["N", 0.0, 0.0, 0.0675], ["N", 0.1667, 0.3333, 0.0675], ["N", 0.3333, 0.6667, 0.0675], ["N", 0.3333, 0.1667, 0.0675], ["N", 0.5, 0.5, 0.0675], ["N", 0.6667, 0.8333, 0.0675], ["N", 0.5, 0.0, 0.0675], ["N", 0.6667, 0.3333, 0.0675], ["N", 0.8333, 0.6667, 0.0675], ["N", 0.8333, 0.1667, 0.0675], ["Ga", 0.0, 0.5, 0.1084], ["Ga", 0.1667, 0.8333, 0.1084], ["Ga", 0.0, 0.0, 0.1084], ["Ga", 0.1667, 0.3333, 0.1084], ["Ga", 0.3333, 0.6667, 0.1084], ["Ga", 0.3333, 0.1667, 0.1084], ["Ga", 0.5, 0.5, 0.1084], ["Ga", 0.6667, 0.8333, 0.1084], ["Ga", 0.5, 0.0, 0.1084], ["Ga", 0.6667, 0.3333, 0.1084], ["Ga", 0.8333, 0.6667, 0.1084], ["Ga", 0.8333, 0.1667, 0.1084], ["N", 0.1667, 0.6667, 0.1217], ["N", 0.3333, 1.0, 0.1217], ["N", 0.1667, 0.1667, 0.1217], ["N", 0.3333, 0.5, 0.1217], ["N", 0.5, 0.8333, 0.1217], ["N", 0.5, 0.3333, 0.1217], ["N", 0.6667, 0.6667, 0.1217], ["N", 0.8333, 1.0, 0.1217], ["N", 0.6667, 0.1667, 0.1217], ["N", 0.8333, 0.5, 0.1217], ["N", 0.0, 0.8333, 0.1217], ["N", 1.0, 0.3333, 0.1217], ["Ga", 0.1667, 0.6667, 0.1625], ["Ga", 0.3333, 1.0, 0.1625], ["Ga", 0.1667, 0.1667, 0.1625], ["Ga", 0.3333, 0.5, 0.1625], ["Ga", 0.5, 0.8333, 0.1625], ["Ga", 0.5, 0.3333, 0.1625], ["Ga", 0.6667, 0.6667, 0.1625], ["Ga", 0.8333, 1.0, 0.1625], ["Ga", 0.6667, 0.1667, 0.1625], ["Ga", 0.8333, 0.5, 0.1625], ["Ga", 0.0, 0.8333, 0.1625], ["Ga", 1.0, 0.3333, 0.1625], ["N", 0.0, 0.5, 0.1759], ["N", 0.1667, 0.8333, 0.1759], ["N", 0.0, 0.0, 0.1759], ["N", 0.1667, 0.3333, 0.1759], ["N", 0.3333, 0.6667, 0.1759], ["N", 0.3333, 0.1667, 0.1759], ["N", 0.5, 0.5, 0.1759], ["N", 0.6667, 0.8333, 0.1759], ["N", 0.5, 0.0, 0.1759], ["N", 0.6667, 0.3333, 0.1759], ["N", 0.8333, 0.6667, 0.1759], ["N", 0.8333, 0.1667, 0.1759], ["Ga", 0.0, 0.5, 0.2167], ["Ga", 0.1667, 0.8333, 0.2167], ["Ga", 0.0, 0.0, 0.2167], ["Ga", 0.1667, 0.3333, 0.2167], ["Ga", 0.3333, 0.6667, 0.2167], ["Ga", 0.3333, 0.1667, 0.2167], ["Ga", 0.5, 0.5, 0.2167], ["Ga", 0.6667, 0.8333, 0.2167], ["Ga", 0.5, 0.0, 0.2167], ["Ga", 0.6667, 0.3333, 0.2167], ["Ga", 0.8333, 0.6667, 0.2167], ["Ga", 0.8333, 0.1667, 0.2167], ["N", 0.1667, 0.6667, 0.2301], ["N", 0.3333, 1.0, 0.2301], ["N", 0.1667, 0.1667, 0.2301], ["N", 0.3333, 0.5, 0.2301], ["N", 0.5, 0.8333, 0.2301], ["N", 0.5, 0.3333, 0.2301], ["N", 0.6667, 0.6667, 0.2301], ["N", 0.8333, 1.0, 0.2301], ["N", 0.6667, 0.1667, 0.2301], ["N", 0.8333, 0.5, 0.2301], ["N", 0.0, 0.8333, 0.2301], ["N", 1.0, 0.3333, 0.2301], ["H", 0.3333, 1.0, 0.2513], ["H", 0.1667, 0.1667, 0.2513], ["H", 0.3333, 0.5, 0.2513], ["H", 0.5, 0.8333, 0.2513], ["H", 0.6667, 0.6667, 0.2513], ["H", 0.6667, 0.1667, 0.2513], ["H", 0.8333, 0.5, 0.2513], ["H", 0.0, 0.8333, 0.2513], ["H", 1.0, 0.3333, 0.2513], ["O", 0.1158, 0.4276, 0.716], ["O", 0.7762, 0.0378, 0.708], ["O", 0.1222, 0.6003, 0.6742], ["O", 0.8998, 0.414, 0.8193], ["Al", 0.9482, 0.5915, 0.8189], ["O", 0.7958, 0.5263, 0.671], ["O", 0.1585, 0.4321, 0.9035], ["O", 0.5675, 0.3542, 0.7661], ["O", 0.2611, 0.1802, 0.8982], ["O", 0.3474, 0.0294, 0.8638], ["O", 0.7229, 0.5474, 0.8941], ["Ca", 0.4286, 0.0949, 0.7604], ["Al", 0.8249, 0.2306, 0.8247], ["O", 0.9827, 0.108, 0.9148], ["Al", 0.4827, 0.8246, 0.7397], ["O", 0.7867, 0.1321, 0.6241], ["Al", 0.5962, 0.1672, 0.9386], ["Ca", 0.4459, 0.1768, 0.8227], ["O", 0.5998, 0.7732, 0.7251], ["Al", 0.0073, 0.1466, 0.9497], ["O", 0.4716, 0.8736, 0.7039], ["Al", 0.824, 0.5001, 0.6374], ["Ca", 0.6501, 0.6333, 0.6594], ["O", 0.8516, 0.2521, 0.7422], ["Al", 0.0031, 0.6851, 0.9468], ["O", 0.3317, 0.2411, 0.7245], ["O", 0.8389, 0.2086, 0.8601], ["O", 0.2808, 0.6169, 0.6243], ["O", 0.0088, 0.5368, 0.9603], ["O", 0.4733, 0.4621, 0.816], ["O", 0.7895, 0.6219, 0.6211], ["O", 0.3411, 0.0258, 0.6728], ["O", 0.0057, 0.0494, 0.6223], ["O", 0.6575, 0.1704, 0.8068], ["O", 0.735, 0.1879, 0.9189], ["O", 0.9286, 0.6581, 0.8518], ["O", 0.6944, 0.8474, 0.6648], ["Al", 0.901, 0.6202, 0.8884], ["Ca", 0.0899, 0.8936, 0.8364], ["Ca", 0.1242, 0.2421, 0.8781], ["Ca", 0.1148, 0.52, 0.8668], ["Al", 0.8772, 0.6295, 0.7011], ["O", 0.0419, 0.0193, 0.9635], ["O", 0.5804, 0.9626, 0.7627], ["Al", 0.26, 0.2494, 0.7565], ["O", 0.8861, 0.8543, 0.8119], ["O", 0.115, 0.722, 0.8089], ["O", 0.591, 0.1783, 0.7196], ["O", 0.2228, 0.3389, 0.6227], ["Al", 0.3748, 0.8916, 0.8765], ["Ca", 0.1139, 0.9863, 0.9193], ["O", 0.3196, 0.8641, 0.9113], ["O", 0.8852, 0.1249, 0.8074], ["O", 0.9348, 0.5298, 0.7195], ["O", 0.1461, 0.3171, 0.9609], ["Ca", 0.7189, 0.3052, 0.8813], ["Al", 0.8752, 0.9857, 0.8309], ["Al", 0.2753, 0.5539, 0.7729], ["Al", 0.3785, 0.539, 0.8311], ["Al", 0.1661, 0.1668, 0.6375], ["Al", 0.3315, 0.9989, 0.6381], ["Al", 0.6336, 0.8842, 0.6946], ["O", 0.8763, 0.2964, 0.6814], ["O", 0.5017, 0.6481, 0.8555], ["O", 0.483, 0.0067, 0.9597], ["Al", 0.0339, 0.3316, 0.746], ["O", 0.8458, 0.661, 0.9617], ["O", 0.9312, 0.4829, 0.8945], ["O", 0.494, 0.0422, 0.622], ["O", 0.3939, 0.94, 0.8044], ["Al", 0.7036, 0.7121, 0.7383], ["O", 0.5071, 0.579, 0.6182], ["O", 0.0554, 0.0779, 0.842], ["O", 0.7759, 0.8969, 0.8608], ["O", 0.3482, 0.4379, 0.7652], ["O", 0.6236, 0.8897, 0.818], ["Al", 0.754, 0.1876, 0.708], ["Al", 0.8183, 0.7375, 0.7851], ["Al", 0.2851, 0.7652, 0.817], ["O", 0.6549, 0.3064, 0.963], ["O", 0.8356, 0.5925, 0.7932], ["Al", 0.5124, 0.4654, 0.7809], ["O", 0.0988, 0.4334, 0.7755], ["Ca", 0.5673, 0.3668, 0.7187], ["O", 0.2887, 0.1213, 0.6227], ["Ca", 0.7909, 0.3825, 0.7731], ["O", 0.1714, 0.8285, 0.9611], ["O", 0.2847, 0.1682, 0.7855], ["Al", 0.5708, 0.9856, 0.7992], ["O", 0.2063, 0.8252, 0.6252], ["O", 0.0821, 0.2005, 0.751], ["O", 0.6374, 0.6374, 0.7715], ["O", 0.4082, 0.4998, 0.6696], ["O", 0.319, 0.9624, 0.7255], ["O", 0.7132, 0.6042, 0.7134], ["Ca", 0.1681, 0.0159, 0.7034], ["Ca", 0.2503, 0.3556, 0.6983], ["Ca", 0.832, 0.0331, 0.7576], ["O", 0.5279, 0.3071, 0.86], ["Al", 0.598, 0.8304, 0.8524], ["O", 0.3364, 0.638, 0.8059], ["Al", 0.4599, 0.0291, 0.6987], ["O", 0.8596, 0.8374, 0.7536], ["O", 0.0205, 0.7935, 0.6989], ["Al", 0.3513, 0.509, 0.6371], ["Ca", 0.9607, 0.3625, 0.9281], ["O", 0.4902, 0.5025, 0.9601], ["O", 0.3456, 0.7045, 0.9604], ["Ca", 0.1273, 0.2441, 0.8084], ["O", 0.5162, 0.2207, 0.9142], ["Al", 0.6589, 0.158, 0.6402], ["Al", 0.0012, 0.4555, 0.6952], ["Ca", 0.8809, 0.0752, 0.6626], ["Ca", 0.7719, 0.0406, 0.8939], ["O", 0.004, 0.7482, 0.9133], ["Al", 0.4078, 0.187, 0.8848], ["O", 0.1277, 0.1604, 0.6722], ["O", 0.5457, 0.9207, 0.875], ["Ca", 0.6431, 0.4721, 0.9357], ["O", 0.8628, 0.1501, 0.9638], ["O", 0.6973, 0.3275, 0.6249], ["O", 0.618, 0.0953, 0.6736], ["O", 0.9907, 0.5359, 0.6228], ["O", 0.2146, 0.4086, 0.8419], ["O", 0.322, 0.6898, 0.7494], ["Al", 0.1528, 0.6511, 0.6401], ["Ca", 0.1781, 0.7306, 0.7187], ["Al", 0.3337, 0.8457, 0.9457], ["Ca", 0.6404, 0.5487, 0.8526], ["Ca", 0.3144, 0.5038, 0.935], ["O", 0.2764, 0.7501, 0.8537]]}, "definitions": "The barrier for holes is the channel's valence edge less the insulator's, and that for electrons is the insulator's conduction edge less the channel's. By our own rule, the glass's valence edge passes over one filled level for every 20 anions, which in oxides usually puts it 0.2 to 0.7 eV under the highest, and with nitrogen can put it further. Its conduction edge passes over up to as many empty levels that are spread over fewer than ten atoms.", "run_times": ["r²SCAN and HSE06 on the channel's crystal (4 atoms): 11 s on 16 vCPUs (Intel Xeon).", "melt, quench and vibrations of the glass with PET-MAD, 6 runs (115 atoms): 2,714 to 8,484 s each on 4 vCPUs (AMD EPYC).", "r²SCAN relaxation of the glass in the DFT code, 6 runs (115 atoms): 103 to 380 s each on 16 vCPUs (AMD EPYC, Intel Xeon).", "levels of the glass in the DFT code, once with HSE06 and twice with dielectric-dependent PBE0, 6 runs (115 atoms): 197 to 491 s each on 16 vCPUs (AMD EPYC, Intel Xeon).", "melt and quench of the insulator on the channel with PET-MAD, 10 runs (299 atoms): 815 to 3,025 s each on 16 vCPUs (AMD EPYC, Intel Xeon).", "r²SCAN relaxation of the stack in the DFT code, 10 runs (389 atoms): 316 to 1,166 s each on 16 vCPUs (AMD EPYC, Intel Xeon)."]}